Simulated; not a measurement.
{"formula": "Ba2LaAg5S6", "space_group": "C2/m", "property": "point defect", "of": {"defect": "La vacancy"}, "method": {"name": "HSE06 supercell at one k-point, with the atoms held where r²SCAN left them after a search in PBEsol, and corrected for its size", "program": "VASP 6.6.1, with our DFT code for the band gap and the permittivities, and pydefect 0.10.1 for the correction"}, "notes": ["Charges from +1 to −3 were calculated, in a supercell of 56 atoms whose images lie 9.5 Å apart. There, at one mean-value k-point, away from Γ, VASP relaxed 23 defect structures with PBEsol, and then, with r²SCAN, the best at each charge that the defect held. A relaxation stops, often at its first step in the second functional, once it is predicted to gain under 4 meV more in the first or 8 meV in the second, and that gain is counted. One that runs out of steps may have up to 50 meV left. The size correction (after Kumagai and Oba) uses a static permittivity of 13.2 to 14.9 by axis.", "At a charge of −1 or above, the vacancy's holes can bond the anions around it in many ways. So further starting structures brought those anions together, or moved one towards the empty site. The most promising new structures, if any, were also relaxed in r²SCAN, and count where it finds them clearly lower. A still lower one isn't ruled out. Much of the conduction-band bottom lies on La, whose 4f levels r²SCAN misplaces, so the defect's levels are less sure than usual.", "Only the nearest neighbours are listed, so longer bonds may be left out.", "The remaining notes are on the crystal's structure and ground state.", "r²SCAN puts Cu's and Ag's filled d levels too high, so such a compound's gap is typically 0.6 to 1.1 eV too narrow, and can close."], "caution": "Some of these results are doubtful; see the notes after them.", "structure": {"cell": {"a": 14.033, "b": 4.266, "c": 11.261, "beta": 94.75}, "sites": [["Ag", "2a", 0, 0, 0], ["Ag", "4i", 0.0195, 0, 0.2533], ["Ag", "4i", 0.3563, 0, 0.0358], ["Ba", "4i", 0.251, 0, 0.709], ["La", "2d", 0, 0.5, 0.5], ["S", "4i", 0.1322, 0, 0.4477], ["S", "4i", 0.1581, 0, 0.0996], ["S", "4i", 0.414, 0, 0.2574]], "relaxed_in": "r²SCAN", "starting_structure": "a measured one from the Crystallography Open Database"}, "values": {"host_band_gap_eV": 2.25, "stable_charges": null, "transition_levels": [{"charges": "+1/-3", "above_valence_band_eV": null, "below_conduction_band_eV": null}]}, "ground_state": {"method": "r²SCAN", "program": "our DFT code", "energy_above_hull_meV_per_atom": 0, "magnetic_order": "none"}, "notes_on_the_results": {"notes": ["VASP then ran HSE06 on four of the defect's structures and on the perfect cell, with the atoms held. Those are the states that were stable in r²SCAN or might become so, and the hybrid hasn't tested any other charge. The valence-band top is the perfect cell's highest level, moved by r²SCAN's step from its k-point to the true top, and the gap of 2.3 eV is HSE06's by our DFT code.", "As the Fermi level rises through the gap, the defect's charge seems to go from +1 to −3. (+1/−3) isn't settled: at a charge of −2, no state was found that holds its hole, but with a calculated band mass of 0.94 free-electron masses that would be bound too tightly for a hydrogen-like model. Whatever that state's energy, the charges −1 and −3 cross 0.57 eV above the valence-band top and 1.68 eV below the conduction-band bottom. The charge of +1 may not be stable at all, since the state at a charge of −2 may lie lower.", "Counting from the valence-band top, the study from r²SCAN's energies, in the same gap, has (+1/−3) unsettled at 0.55 eV.", "At a charge of −3, its 6 nearest S (at first 2.89 to 2.92 Å away) move about 0.2 Å outwards. At a charge of +1, one S atom nearby moves 2.2 Å towards the site, and then has 2 S at 2.10 Å.", "These further numbers aren't settled. By HSE06's own states, at +1, 0, −1 and −3, (+1/−3) lies 0.61 eV above the valence-band top."], "on_the_method": {"known_error": "This sort of defect wasn't checked systematically, but donors' levels deeper than 0.1 eV were 0.3 eV from measured ones on average, and anion vacancies' 0.5 eV."}}, "run_times": {"this_property": ["Our DFT code, r²SCAN single point (14 atoms, 36 k-points): 9 s on 4 vCPUs (AMD EPYC 9R45).", "Our DFT code, HSE06 single point with band energies (14 atoms, 36 k-points, bands at 2 k-points): 2.4 min on 16 vCPUs (AMD EPYC).", "Our DFT code, r²SCAN single point with band energies (14 atoms, 60 k-points, bands at 4 k-points): 10 s on 4 vCPUs (AMD EPYC).", "Our DFT code, r²SCAN DFPT Γ-point phonons, permittivity and Born charges with their ground state (14 atoms, 60 k-points, further k-points of its own for the field's response): 69 s on 16 vCPUs (AMD EPYC).", "pydefect, finite-size charge corrections, 28 runs: 2 to 4 s each on 4 vCPUs (AMD EPYC), summing to 70 s.", "Its runs, timed or not, include those on the perfect crystal, and the semilocal search for the defect's structures."]}}